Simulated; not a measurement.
{"formula": "BaAu2Ge2", "space_group": "P4/nmm", "property": "orbital make-up of the electronic states", "method": {"name": "r²SCAN, with Löwdin's projections of the states", "program": "our DFT code", "known_error": "In our tests on 61 crystals, our DFT code and VASP agreed within 0.05 eV on a centre and 1 point on a share nine times in ten, but another choice of orbitals often changes a share by 10 to 60% of itself, and typically moves a centre by 0.1 eV, or by 0.3 for an early metal's d and 0.7 for a metal's p."}, "notes": ["Our DFT code projects the states on free atoms' orbitals, made orthogonal by Löwdin's method, and our own script averages over energy, so counts and shares are approximate.", "A shell's centre is the mean energy of the middle 80% of its filled states, over all its element's atoms, and its marks are the means around their 10% and 90% points. Its count includes its share of the bonds, so a formally empty shell has one too.", "Energies are from the Fermi level, and states are counted down to −12 eV, or −17 for Ba 5p, Ge 4s and Ge 4p. A shell may have gaps between its marks, so its centre is a mean and needn't be a level. Weight in a distant band can pull a mark far out, and the centre too.", "Densities of states are of both spins, and are converged to about 5%, except beside narrow peaks and in dips. Those at the Fermi level are averaged over about 0.1 eV, so beside a steep edge they take in its tail.", "The rest of the states lies in shells that aren't named, such as most elements' outer s, or in no orbital, as between the atoms. Most metals' empty p shells aren't projected on, so their neighbours' counts and shares take in part of that weight.", "The empty d shell of Ba is projected on for the shares, and not for the counts.", "The d shell of Ba is wide enough to take in part of the neighbours' states, so its weight at the Fermi level can be too high.", "These states are calculated without spin–orbit coupling, which would split Au 5d and Ba 5p."], "caution": "The crystal's structure or ground state is in some doubt; see the notes after the results.", "values": {"filled_shells": {"Ba 5p": {"electrons_per_atom": 6.0, "centre_eV": -13.39, "lower_mark_eV": -13.6, "upper_mark_eV": -12.3}, "Au 5d": {"electrons_per_atom": 9.6, "centre_eV": -4.9, "lower_mark_eV": -6.0, "upper_mark_eV": -3.4}, "Ge 4s": {"electrons_per_atom": 1.7, "centre_eV": -8.29, "lower_mark_eV": -10.3, "upper_mark_eV": -2.5}, "Ge 4p": {"electrons_per_atom": 3.2, "centre_eV": -2.98, "lower_mark_eV": -6.7, "upper_mark_eV": -0.4}}, "states_at_the_fermi_level_per_eV_per_atom": 0.41, "mean_states_per_eV_per_atom_in_ranges_from_the_fermi_level": {"−1.5 to 0 eV": 0.48, "−0.3 to 0 eV": 0.46, "0 to 0.3 eV": 0.4, "0 to 1.5 eV": 0.32}, "shares_at_the_fermi_level_percent": {"Ge 4p": 52, "Ba 5d": 20, "Au 5d": 13, "Ge 4s": 5, "the rest": 10}, "states_at_the_fermi_level_per_eV_per_atom_of_its_element": {"Ba 5d": 0.42, "Au 5d": 0.13, "Ge 4s": 0.056, "Ge 4p": 0.54}}, "structure": {"origin_choice": 2, "cell": {"a": 4.627, "c": 10.624}, "sites": [["Ba", "2c", 0.25, 0.25, 0.2491], ["Au", "2a", 0.75, 0.25, 0], ["Au", "2c", 0.25, 0.25, 0.6232], ["Ge", "2b", 0.75, 0.25, 0.5], ["Ge", "2c", 0.25, 0.25, 0.8735]], "relaxed_in": "r²SCAN", "starting_structure": "a calculated one from the Open Quantum Materials Database"}, "ground_state": {"method": "r²SCAN", "program": "our DFT code", "energy_above_hull_meV_per_atom": 8, "magnetic_order": "none"}, "notes_on_the_results": {"notes": ["Within 1.5 eV of the Fermi level the density of states, per eV and atom and averaged over about 0.1 eV, is highest (0.54) at −0.85 eV. It stays above half of that from −2.78 to +0.78 eV, which reaches beyond those 1.5 eV. Within 1.5 eV of the Fermi level it is lowest (0.23) at the upper end of that range.", "The remaining notes are on the crystal's structure and ground state.", "Learned potentials relaxed some other structures of this formula and put them higher, and DFT didn't calculate them, so one may still be lower."]}, "run_times": {"this_property": ["Our DFT code, r²SCAN single point with density of states, 2 runs (10 atoms, 256 k-points, 1,372-point k-mesh for the density of states): 20 to 21 s each on 16 vCPUs (AMD EPYC).", "Of these, the runs added for the analysis of the shells (methods run: r²SCAN) used 5.3 vCPU-minutes.", "Of these, the runs added for the analysis of the Fermi level (methods run: r²SCAN) used 5.6 vCPU-minutes.", "A calculation may also rest on runs that weren't added for it."]}}